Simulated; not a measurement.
{"formula": "La2O2(SO4)", "space_group": "C2/c", "property": "sound speeds, the Debye temperature, and rough estimates of the thermal conductivity", "method": {"name": "Christoffel's equation for sound, starting from the crystal as relaxed in r²SCAN", "program": "dft", "run_in": "r²SCAN", "by_quantity": ["Debye temperature, longitudinal speed of sound, transverse speed of sound: r²SCAN, from the elastic constants"], "in_general": "The elastic constants, from strained cells in the ground state's own method, give the speeds and the Debye temperature. Cahill's model gives the conductivity of a glass, and Slack's formula a rough one for the crystal, with no scattering calculated and the anharmonicity guessed from Poisson's ratio. In our test on 51 measured crystals, with r²SCAN's elastic constants, Slack's was typically off by a factor of 2.6, either way. The ground state's own program gives the stresses. Our own scripts fit the elastic constants to them, and apply the published formulas."}, "values": {"longitudinal_sound_speed_of_a_polycrystal_in_km/s": 5.53, "shear_sound_speed_of_a_polycrystal_in_km/s": 2.76, "Debye_mean_of_the_sound_speeds_in_km/s": 3.08, "highest_sound_speed_in_any_direction_in_km/s": 5.81, "lowest_sound_speed_in_any_direction_in_km/s": 2.35, "acoustic_impedance_of_a_polycrystal_in_MRayl": 30.1, "Debye_temperature_from_the_elastic_constants_in_K": 382, "least_lattice_thermal_conductivity_at_300_K_by_Cahill's_model_in_W/(m_K)": 0.94, "lattice_thermal_conductivity_at_300_K_by_Slack's_formula_in_W/(m_K)": 2.2}, "structure": {"cell": {"a": 14.409, "b": 4.288, "c": 8.389, "beta": 107.05}, "sites": [["La", "8f", 0.1673, 0.0057, 0.0836], ["S", "4e", 0, 0.442, 0.25], ["O", "8f", 0.001, 0.2387, 0.3941], ["O", "8f", 0.0888, 0.3657, 0.7931], ["O", "8f", 0.2473, 0.4869, 0.6236]], "relaxed_in": "r²SCAN", "starting_structure": "a calculated one from the Materials Project"}, "notes_on_the_results": {"notes": ["Sound, from the elastic constants by the DFT code's r²SCAN: in a polycrystal 5.53 km/s lengthwise and 2.76 in shear, from a bulk modulus of 111 GPa, a shear modulus of 41.4 GPa and a density of 5.44 g/cm³. Its acoustic impedance is 30.1 MRayl.", "The three waves' speeds in km/s are 5.43, 2.76 and 2.41 along a; 5.52, 3.41 and 2.35 along b; 5.50, 3.41 and 2.92 along c. Over all directions they range from 2.35 to 5.81.", "Debye temperature: 382 K, from a mean speed of 3.08 km/s, which is over the single crystal's directions and weights the slowest waves most.", "Cahill's model gives 0.94 W/(m K) at 300 K for the conductivity that its lattice would have as a glass, which is roughly the least that it could have.", "Slack's formula gives 2.2 W/(m K) at 300 K, for 18 atoms in the primitive cell and a Grüneisen parameter of 2.01, which is only guessed from Poisson's ratio, 0.33. No scattering of phonons was calculated."]}, "run_times": {"this_calculation": ["r²SCAN relaxation in a fixed cell for the elastic constants, 9 runs (18 atoms, 80 k-points): from 9 s (2 steps) to 62 s (6 steps) on 16 vCPUs, summing to 3.7 min."]}}